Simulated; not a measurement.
{"formula": "In2Bi", "space_group": "P6_3/mmc", "property": "phonon-limited electrical resistivity", "method": {"name": "An attempt at harmonic phonons and their coupling to the electrons by linear response in PBEsol, with spin–orbit coupling", "program": "dft", "known_error": "In our tests on 16 heavy metals it gave 0.6 to 1.3 times the measured resistivities, and typically 0.85 times."}, "notes": ["The second relaxation and the linear response have no dispersion forces.", "The second relaxation has no spin–orbit coupling.", "It's in PBEsol since we don't run r²SCAN's linear response with spin–orbit coupling."], "caution": "The crystal's structure or ground state is in some doubt; see the notes after the results.", "values": {"resistivity_300K_microohm_cm": null}, "structure": {"cell": {"a": 5.494, "c": 6.492}, "sites": [["In", "2a", 0, 0, 0], ["In", "2c", "1/3", "2/3", 0.25], ["Bi", "2d", "1/3", "2/3", 0.75]], "relaxed_in": "r²SCAN+rVV10", "starting_structure": "a calculated one from the Materials Project"}, "ground_state": {"method": "r²SCAN+rVV10", "program": "dft", "energy_above_hull_meV_per_atom": 48, "magnetic_order": "none"}, "notes_on_the_results": {"notes": ["No value is given. In PBEsol it has an imaginary harmonic phonon, of 1.2i meV at Γ, which is small enough to be an error of the meshes or the functional. In that phonon, In has 63% of the atoms' mean square displacement and Bi 37%. That displacement is 100% along c. Of the mean square motion between In and its nearest neighbours (In and Bi), 11% is along the bonds and the rest across them. There were 2 runs, in which the phonons' mesh, the k-points and the Fermi surface's mesh stood for supercells of the following widths. At 13, 39 and 104 Å, a calculated phonon was imaginary, at 1.4i meV. At 13, 52 and 104 Å, a calculated phonon was imaginary, at 1.2i meV. For the linear response, the crystal was first relaxed again in PBEsol, where its volume is 1.6% smaller.", "The remaining notes are on the crystal's structure and ground state.", "Only estimates put some other structures of this formula higher, so one may still be lower. They rest on stored DFT results in the DFT code's r²SCAN, shifted by a fit to the scale of the DFT code's r²SCAN+rVV10. Only the shift depends on structures that a learned potential relaxed."]}, "run_times": {"this_property": ["PBEsol single point (6 atoms, 100 k-points): 5 s on 4 vCPUs (AMD EPYC).", "PBEsol relaxation, 2 runs (6 atoms): 10 s (294 k-points, 5 steps) and 15 s (648 k-points, 4 steps) on 4 vCPUs (AMD EPYC).", "PBEsol+SOC DFPT electron–phonon coupling with its ground state, Boltzmann resistivity and Eliashberg equations, completed despite an imaginary phonon, 2 runs (6 atoms, 18-point q-mesh, 9,216-point fine k- and q-mesh): 21 min (486 k-points) and 26 min (1,152 k-points) on 60 vCPUs (Intel Xeon).", "Together these used 47 vCPU-hours."]}}